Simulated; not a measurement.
{"formula": "Sr2Rh4InSn3", "space_group": "P-4m2", "property": "Bader charges", "method": {"name": "r²SCAN, with Bader's analysis of the density", "program": "our DFT code", "known_error": "In our tests on over 100 crystals, our DFT code's and VASP's mean charges of an element differed by 0.01 e in the median, and by about 0.3 e at most, in perchlorates, where our DFT code's match a calculation with all the electrons."}, "notes": ["Sites are numbered by element in the order of the structure's list, and are given only where an element's atoms differ by 0.05 e or more.", "A Bader charge is not an oxidation state: in a salt it's usually smaller, and in an alloy it also counts how the atoms share the space.", "Our own script averages the atoms' charges, and gives any maximum of the density on a bond between two like atoms of a non-metal or metalloid to those atoms.", "Electrons between the atoms, as in an electride, count as an atom's unless the density has a maximum there.", "The values leave out spin–orbit coupling."], "structure": {"cell": {"a": 4.521, "c": 10.847}, "sites": [["Sr", "2g", 0, 0.5, 0.2442], ["Rh", "1a", 0, 0, 0], ["Rh", "1b", 0.5, 0.5, 0], ["Rh", "2g", 0, 0.5, 0.633], ["In", "1c", 0.5, 0.5, 0.5], ["Sn", "1d", 0, 0, 0.5], ["Sn", "2g", 0, 0.5, 0.8756]], "relaxed_in": "r²SCAN", "starting_structure": "a calculated one from the Alexandria database"}, "values": {"mean_charges_e": {"Sr": 1.42, "Rh": -0.96, "In": 0.35, "Sn": 0.21}, "charges_of_unlike_sites_e": {"Rh1": -0.79, "Rh2": -0.79, "Rh3": -1.12}, "mean_basin_volumes_Å3": {"Sr": 18.9, "Rh": 23.9, "In": 20.6, "Sn": 22.6}}, "ground_state": {"method": "r²SCAN", "program": "our DFT code", "energy_above_hull_meV_per_atom": 0, "magnetic_order": "none"}, "run_times": {"this_property": ["Our DFT code, r²SCAN single point with Bader charges (10 atoms, 384 k-points): 38 s on 4 vCPUs (AMD EPYC)."]}}